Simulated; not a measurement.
{"formula": "CaB4O7", "space_group": "P2_1/c", "property": "relaxed structure and ground state", "method": {"name": "B3LYP", "program": "dft", "in_general": "The crystal is relaxed with density functional theory in a plane-wave PAW code, using B3LYP, a hybrid functional that was fitted to molecules, with a fifth of exact exchange, with spin. DFT starts from a learned potential's guess (PET-MAD or PET-OMat) where that lies near the starting structure, and from the starting structure too where the guess goes far. A few collinear magnetic orders are tried wherever a moment survives, and the relaxation keeps the starting symmetry unless such an order lowers it. All this is at 0 K, for perfectly ordered crystals, without zero-point energy, spin–orbit coupling, a Hubbard U or long-range dispersion forces. Here r²SCAN relaxes each crystal first and searches its magnetic orders. B3LYP then relaxes it again on a coarser k-mesh, and its energy is corrected to the usual mesh by the change that r²SCAN shows between the two. In HSE06, where we tested it, that leaves an error of about 2 meV per atom in an insulator, and up to 20 in a metal. Where both functionals give a crystal no moments and a gap of over 0.15 eV, and r²SCAN shows that the coarser mesh displaces its structure, that is corrected in the same way."}, "values": {"volume_Å3_per_atom": 10.25, "density_g_per_cm3": 2.64, "formation_energy_eV_per_atom": -2.849, "band_gap_eV": 7.64, "least_direct_gap_eV": 7.64, "magnetic_order": "none"}, "structure": {"cell": {"a": 7.934, "b": 9.913, "c": 14.543, "beta": 120.62}, "sites": [["Ca", "4e", 0.0058, 0.1127, 0.3419], ["Ca", "4e", 0.3513, 0.083, 0.0572], ["B", "4e", 0.0823, 0.5731, 0.683], ["B", "4e", 0.1328, 0.7109, 0.5542], ["B", "4e", 0.2272, 0.1134, 0.8031], ["B", "4e", 0.222, 0.1752, 0.2085], ["B", "4e", 0.2746, 0.6719, 0.8705], ["B", "4e", 0.29, 0.5831, 0.0361], ["B", "4e", 0.2979, 0.1115, 0.6524], ["B", "4e", 0.4372, 0.7104, 0.5427], ["O", "4e", -0.0003, 0.1513, 0.9216], ["O", "4e", 0.0767, 0.0312, 0.8036], ["O", "4e", 0.1282, 0.6517, 0.0471], ["O", "4e", 0.1593, 0.2442, 0.2665], ["O", "4e", 0.1938, 0.044, 0.1796], ["O", "4e", 0.2177, 0.5764, 0.918], ["O", "4e", 0.2132, 0.6712, 0.764], ["O", "4e", 0.2638, 0.6384, 0.5412], ["O", "4e", 0.269, 0.0437, 0.7248], ["O", "4e", 0.3076, 0.056, 0.571], ["O", "4e", 0.3068, 0.2522, 0.6592], ["O", "4e", 0.3895, 0.7217, 0.4296], ["O", "4e", 0.4007, 0.1143, 0.9094], ["O", "4e", 0.4636, 0.6615, 0.091]], "relaxed_in": "B3LYP", "starting_structure": "a measured one from the Crystallography Open Database", "before_relaxation": {"space_group": "P2_1/c", "cell": {"a": 7.85, "b": 9.95, "c": 14.381, "beta": 120.96}, "sites": [["Ca", "4e", 0.0176, 0.1179, 0.3476], ["Ca", "4e", 0.3633, 0.0809, 0.0667], ["B", "4e", 0.083, 0.568, 0.681], ["B", "4e", 0.131, 0.709, 0.551], ["B", "4e", 0.221, 0.108, 0.802], ["B", "4e", 0.224, 0.18, 0.208], ["B", "4e", 0.278, 0.673, 0.869], ["B", "4e", 0.29, 0.586, 0.035], ["B", "4e", 0.303, 0.106, 0.654], ["B", "4e", 0.436, 0.707, 0.541], ["O", "4e", 0.008, 0.147, 0.926], ["O", "4e", 0.069, 0.025, 0.802], ["O", "4e", 0.121, 0.654, 0.044], ["O", "4e", 0.149, 0.25, 0.261], ["O", "4e", 0.197, 0.049, 0.178], ["O", "4e", 0.219, 0.577, 0.916], ["O", "4e", 0.221, 0.668, 0.761], ["O", "4e", 0.259, 0.637, 0.538], ["O", "4e", 0.272, 0.037, 0.725], ["O", "4e", 0.31, 0.054, 0.57], ["O", "4e", 0.317, 0.248, 0.663], ["O", "4e", 0.386, 0.719, 0.426], ["O", "4e", 0.397, 0.11, 0.912], ["O", "4e", 0.471, 0.665, 0.093]]}}, "measured": ["The calculation began from the structure of COD 1531019 (Zayakina and Brovkin, Kristallografiya, 1977)."], "notes_on_the_results": {"notes": ["Relaxed CaB₄O₇: space group P2_1/c, 96 atoms in the primitive cell, 10.25 Å³ per atom, 2.64 g/cm³", "Neighbours: Ca1 has 8 O at 2.35 to 3.00 Å [1 more O at 3.44 Å]. Ca2 has 7 O at 2.28 to 2.67 Å [2 more O at 3.23 to 3.31 Å]. B1, B3, B6 and B8 have 4 O at 1.41 to 1.54 Å. B2, B4, B5 and B7 have 3 O at 1.34 to 1.41 Å. O1 and O13 have 2 B at 1.40 to 1.53 Å (118 to 130° apart) and 2 Ca at 2.39 to 2.64 Å. O2, O4, O6, O9, O11 and O12 have 2 B at 1.36 to 1.51 Å (118 to 128° apart) and 1 Ca at 2.35 to 2.44 Å. O3 and O8 have 2 B (1 at 1.35 to 1.36 and 1 at 1.53 to 1.54 Å) (117 to 120° apart) and 1 Ca at 2.28 to 2.37 Å. O5 and O7 have 2 B at 1.35 to 1.48 Å (128 to 139° apart) and 1 Ca at 2.67 to 2.69 Å. O10 has 2 B at 1.34 and 1.45 Å (131° apart) and 1 Ca at 3.00 Å. O14 has 2 B at 1.41 and 1.42 Å (111° apart). The shortest Ca–B distance is 2.87 Å and Ca–Ca 3.88 Å.", "Formation energy: −2.849 eV per atom, from fcc Ca (space group Fm-3m), α-rhombohedral B (space group R-3m) and O₂ molecules.", "Magnetism: no moments.", "r²SCAN had relaxed the crystal to 9.88 Å³ per atom.", "Band gap (B3LYP): 7.64 eV, direct, at Γ. On this structure r²SCAN's gap is 6.14 eV, and direct."]}, "run_times": {"this_calculation": ["The learned potential PET-MAD, first guess at the structure, which DFT may not use (96 atoms): 63 s on 4 vCPUs (AMD EPYC).", "r²SCAN single point, 3 runs (96 atoms): from 21 s (12 k-points, spin-polarised) to 28 s (54 k-points) on 16 vCPUs (AMD EPYC), summing to 75 s.", "r²SCAN single point (96 atoms, 4 k-points): 21 s on 4 vCPUs (Intel Xeon).", "r²SCAN relaxation (96 atoms, 12 k-points, 6 steps): 23 s on 16 vCPUs (AMD EPYC).", "B3LYP relaxation (96 atoms, 4 k-points, 7 steps): 2.8 min on 32 vCPUs (Intel Xeon).", "r²SCAN single point with band energies, 2 runs (96 atoms, 12 k-points): 14 s (bands at 6 k-points) and 54 s (bands at 55 k-points) on 16 vCPUs (AMD EPYC).", "B3LYP single point (96 atoms, 6 k-points): 69 s on 32 vCPUs (Intel Xeon).", "Together these used 2.9 vCPU-hours."]}}